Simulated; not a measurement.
{"formula": "InNb2F11", "space_group": "Ibam", "property": "relaxed structure and formation energy", "method": {"name": "r²SCAN", "program": "dft", "known_error": "On oxides and halides in our tests, it missed measured formation enthalpies by 0.07 eV per atom and volumes by 1% on average. Its competing phases and elements may have used any of our builds. Put on one zero, their energies agreed within 0.13 meV per atom in nine of ten, but about one magnetic run in fifty ended in another state."}, "notes": ["The hull is built from a list of measured and predicted phases of these elements, in the same method. Most of those were relaxed by a learned potential and then loosely by DFT, which in a few left the potential's cell as it was.", "In our tests the cohesive energies of 22 transition metals missed by 0.4 eV per atom on average, and a compound carries its elements' errors in proportion.", "A label such as F1 counts that element's sites, in the structure's order.", "The formation energy is relative to tetragonal In, bcc Nb and F₂ molecules.", "Our list of phases has no other structure of this formula, so none was compared.", "The gap of a halide in r²SCAN is typically 25 to 35% too narrow, by our tests."], "values": {"formation_energy_eV_per_atom": -3.121, "energy_above_hull_meV_per_atom": 40, "cohesive_energy_eV_per_atom": 4.9, "band_gap_eV": 2.59, "gap_is_direct": false, "least_direct_gap_eV": 2.6, "density_g_per_cm3": 3.34, "volume_Å3_per_atom": 18.1, "magnetic_order": "none", "dimensions_of_bonding": 3, "is_polar": false, "nearest_neighbours_Å": {"Nb–F": 1.88, "In–F": 2.71}, "neighbours": {"In": "8 F (4 at 2.71 and 4 at 2.93 Å)", "Nb": "7 F at 1.88 to 2.32 Å", "F1": "2 Nb at 2.09 Å (180° apart)", "F2": "2 Nb at 1.95 and 2.32 Å (160° apart)", "F3": "1 Nb at 1.89 Å and 1 In at 2.71 Å (Nb–F–In 165°)", "F4": "1 Nb at 1.88 Å and 1 In at 2.93 Å (Nb–F–In 165°)"}, "lowest_mixture_of_other_formulas": [{"formula": "InNbF6", "space_group": "P2/c", "share_of_atoms": 0.571, "formation_energy_eV_per_atom": -3.028, "structure_is_from": "our own calculations"}, {"formula": "NbF5", "space_group": "C2/m", "share_of_atoms": 0.429, "formation_energy_eV_per_atom": -3.339, "structure_is_from": "the Materials Project"}], "energy_above_that_mixture_meV_per_atom": 40}, "structure": {"cell": {"a": 7.96, "b": 10.23, "c": 12.446}, "sites": [["In", "4a", 0, 0, 0.25], ["Nb", "8j", 0.1107, 0.3153, 0], ["F", "4d", 0.5, 0, 0], ["F", "8j", 0.1316, 0.7094, 0], ["F", "16k", 0.1007, 0.1825, 0.1058], ["F", "16k", 0.2351, 0.4018, 0.1074]], "relaxed_in": "r²SCAN", "before_relaxation": {"source": "a calculated one from the Alexandria database", "space_group": "Ibam", "cell": {"a": 8.455, "b": 10.831, "c": 11.486}, "sites": [["In", "4a", 0, 0, 0.25], ["Nb", "8j", 0.1, 0.3207, 0], ["F", "4d", 0.5, 0, 0], ["F", "8j", 0.1265, 0.7019, 0], ["F", "16k", 0.1015, 0.1905, 0.1143], ["F", "16k", 0.2266, 0.4002, 0.1168]]}}, "notes_on_the_results": {"notes": ["DFT reaches this structure both by itself and after a learned potential has taken the relaxation's first steps. No distortion of lower symmetry was looked for, except any that an order of spins or orbitals brings, so the crystal may be unstable against one.", "Through its 8 F, In shares corners with 8 Nb. Through its 7 F, Nb shares corners with 4 In and 3 Nb.", "No moments survive from a start with parallel spins.", "The band gap is indirect, from the zone-boundary point k = (0, 0, 1) to Γ. The least direct gap lies at the zone-boundary point k = (0, 0, 1). Here k is in the reciprocal axes of the conventional cell."]}, "run_times": {"relaxation_and_ground_state": ["The learned potential PET-MAD, first guess at the structure, which DFT may not use (28 atoms): 20 s on 4 vCPUs (AMD EPYC).", "r²SCAN single point (28 atoms, 3×3×3 k-mesh, spin-polarised): 29 s on 4 vCPUs (AMD EPYC).", "r²SCAN single point (28 atoms, 3×3×3 k-mesh, spin-polarised): 10 s on 16 vCPUs (AMD EPYC).", "r²SCAN relaxation, 4 runs (28 atoms): from 8 s (16 k-points, 3 steps) to 16 s (3×3×3 k-mesh, 9 steps) on 16 vCPUs (AMD EPYC), summing to 47 s.", "r²SCAN single point with band energies (28 atoms, 3×3×3 k-mesh, bands at 36 k-points): 13 s on 16 vCPUs (AMD EPYC).", "r²SCAN single point with band energies (28 atoms, 3×3×3 k-mesh, bands at 8 k-points): 18 s on 4 vCPUs (AMD EPYC).", "Together these used 23 vCPU-minutes."]}}